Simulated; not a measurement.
{"formula": "Li6Bi2O7", "space_group": "P2_1/c", "property": "electric field gradients and quadrupole couplings", "method": {"name": "r²SCAN", "program": "dft", "known_error": "In our tests on 74 crystals, 83 quadrupole couplings of various elements lay typically 10% from the measured ones, and within 25% four times in five, though small ones can be far off."}, "notes": ["The gradients are for atoms at rest. Vzz is the tensor's principal value of largest size. A coupling is the size of eQVzz/h, for the isotope's tabulated quadrupole moment Q (Stone, IAEA, INDC(NDS)-0833, 2021, and for Bi arXiv:2503.19488). A site's number counts its element's sites in the structure's order. The gradients are calculated with harder PAW data than usual, which can change the gradients at elements other than Bi by about a tenth.", "Spin–orbit coupling is left out, which can move the gradients at and beside Bi. In our tests it moved some heavy elements' by next to nothing, and Bi's in Bi₂Se₃ by over half."], "caution": "Some of these results are doubtful; see the notes after them.", "structure": {"cell": {"a": 5.538, "b": 6.214, "c": 10.719, "beta": 109.55}, "sites": [["Li", "4e", 0.2754, 0.2422, 0.1343], ["Li", "4e", 0.3148, 0.7141, 0.646], ["Li", "4e", 0.351, 0.5086, 0.8811], ["Bi", "4e", 0.2262, 0.5146, 0.3653], ["O", "2a", 0, 0, 0], ["O", "4e", 0.0358, 0.6821, 0.7865], ["O", "4e", 0.4718, 0.5209, 0.2471], ["O", "4e", 0.4753, 0.2475, 0.9909]], "relaxed_in": "r²SCAN", "starting_structure": "a calculated one from the Materials Project"}, "values": {"sites": {"Li1": {"Vzz_1e21_V_per_m2": 0.06, "asymmetry": 0.72, "isotope": "7Li", "quadrupole_coupling_size_MHz": 0.054, "highest_NQR_line_MHz": 0.029}, "Li2": {"Vzz_1e21_V_per_m2": -0.13, "asymmetry": 0.87, "isotope": "7Li", "quadrupole_coupling_size_MHz": 0.124, "highest_NQR_line_MHz": 0.07}, "Li3": {"Vzz_1e21_V_per_m2": 0.14, "asymmetry": 0.99, "isotope": "7Li", "quadrupole_coupling_size_MHz": 0.133, "highest_NQR_line_MHz": 0.077}, "Bi": {"Vzz_1e21_V_per_m2": -18.7, "asymmetry": 0.21, "Vzz_axis": "towards a neighbouring O", "isotope": "209Bi", "quadrupole_coupling_size_MHz": 191, "highest_NQR_line_MHz": 31.7}, "O1": {"Vzz_1e21_V_per_m2": 13.1, "asymmetry": 0.11, "isotope": "17O", "quadrupole_coupling_size_MHz": 8.08, "highest_NQR_line_MHz": 2.42}, "O2": {"Vzz_1e21_V_per_m2": 10.3, "asymmetry": 0.08, "isotope": "17O", "quadrupole_coupling_size_MHz": 6.36, "highest_NQR_line_MHz": 1.9}, "O3": {"Vzz_1e21_V_per_m2": 7.44, "asymmetry": 0.09, "isotope": "17O", "quadrupole_coupling_size_MHz": 4.61, "highest_NQR_line_MHz": 1.38}, "O4": {"Vzz_1e21_V_per_m2": -4.82, "asymmetry": 0.67, "isotope": "17O", "quadrupole_coupling_size_MHz": 2.99, "highest_NQR_line_MHz": 0.834}}}, "ground_state": {"method": "r²SCAN", "program": "dft", "energy_above_hull_meV_per_atom": 44, "magnetic_order": "none"}, "notes_on_the_results": {"notes": ["By Löwdin's projections, Bi's p orbital along the axis of Vzz holds 0.59 electrons, and the two across it 0.58 each on average. These counts move charge from anions to cations, so they compare only between sites with like neighbours, and to about 0.03 electron. In our tests an imbalance of under 0.2 electron followed the gradient poorly.", "At Li1, Li2, Li3, O1, O2, O3 and O4, a coarser mesh of k-points may change the gradient by up to a quarter, or by 0.04 × 10²¹ V/m² where it is small.", "Where the asymmetry is near 1, Vzz's sign and axis say little.", "The remaining notes are on the crystal's structure and ground state.", "The ground state's bands, in r²SCAN, touch or overlap only slightly, and that functional can close a real gap."]}, "run_times": {"this_property": ["r²SCAN single point with electric field gradients, 2 runs (30 atoms, 800 eV cutoff): 65 s (168 k-points) and 79 s (308 k-points) on 16 vCPUs (Intel Xeon).", "r²SCAN single point (30 atoms, 270 k-points): 56 s on 16 vCPUs (Intel Xeon).", "Together these used 53 vCPU-minutes."]}}